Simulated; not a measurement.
{"formula": "Y6As3PS2", "space_group": "C2/m", "property": "relaxed structure and formation energy", "method": {"name": "r²SCAN", "program": "dft", "known_error": "On compounds other than oxides and halides in our tests, it missed measured formation enthalpies by 0.06 eV per atom and volumes by 1.6% on average. Its competing phases and elements may have used any of our builds. Put on one zero, their energies agreed within 0.13 meV per atom in nine of ten, but about one magnetic run in fifty ended in another state."}, "notes": ["A learned potential took the relaxation's first steps, and DFT finished it. No distortion of lower symmetry was looked for, except any that an order of spins or orbitals brings, so the crystal may be unstable against one.", "The hull is built from a list of measured and predicted phases of these elements, in the same method. Most of those were relaxed by a learned potential and then loosely by DFT, which in a few left the potential's cell as it was.", "In our tests the cohesive energies of 22 transition metals missed by 0.4 eV per atom on average, and a compound carries its elements' errors in proportion.", "The states at the Fermi level are averaged over about 0.1 eV.", "A label such as Y1 counts that element's sites, in the structure's order.", "The formation energy is relative to hcp Y (ferromagnetic in r²SCAN, unlike the real metal; the moments lower that metal by about 40 meV per Y atom), black As (not its usual form), black P (measured enthalpies usually start from red P or else from white P, which lies higher) and orthorhombic S₈.", "Our list of phases has no other structure of this formula, so none was compared."], "values": {"formation_energy_eV_per_atom": -2.017, "energy_above_hull_meV_per_atom": 10, "cohesive_energy_eV_per_atom": 5.57, "band_gap_eV": 0.0, "states_at_fermi_level_per_eV_per_atom": 0.26, "unenhanced_sommerfeld_coefficient_mJ_per_K2_per_mol_of_atoms": 0.61, "density_g_per_cm3": 5.08, "volume_Å3_per_atom": 23.22, "magnetic_order": "none", "dimensions_of_bonding": 3, "is_polar": false, "nearest_neighbours_Å": {"Y–P": 2.81, "Y–As": 2.84, "Y–S": 2.85}, "neighbours": {"Y1": "1 P at 2.81 Å, 3 As (2 at 2.86 and 1 at 2.87 Å) and 2 S at 2.87 Å [YPAs₃S₂ octahedron]", "Y2": "3 As at 2.84 Å and 3 S at 2.85 Å [YAs₃S₃ octahedron]", "Y3": "2 P at 2.82 Å, 3 As (1 at 2.87 and 2 at 2.88 Å) and 1 S at 2.88 Å [YP₂As₃S octahedron]", "As1 and As2": "6 Y at 2.84 to 2.88 Å", "P": "6 Y (2 at 2.81 and 4 at 2.82 Å)", "S": "6 Y (3 at 2.85, 2 at 2.87 and 1 at 2.88 Å)"}, "shortest_distances_of_other_pairs_Å": {"Y–Y": 3.94}, "lowest_mixture_of_other_formulas": [{"formula": "Y4As3S", "space_group": "I4/mmm", "share_of_atoms": 0.667, "formation_energy_eV_per_atom": -1.969, "structure_is_from": "Alexandria"}, {"formula": "Y2PS", "space_group": "R-3m", "share_of_atoms": 0.333, "formation_energy_eV_per_atom": -2.142, "structure_is_from": "the Materials Project"}], "energy_above_that_mixture_meV_per_atom": 10}, "structure": {"cell": {"a": 17.578, "b": 4.036, "c": 8.066, "beta": 103.11}, "sites": [["Y", "4i", 0.1642, 0, 0.5809], ["Y", "4i", 0.1656, 0, 0.0838], ["Y", "4i", 0.5003, 0, 0.2556], ["As", "2a", 0, 0, 0], ["As", "4i", 0.3319, 0, 0.6677], ["P", "2c", 0, 0, 0.5], ["S", "4i", 0.3323, 0, 0.1645]], "relaxed_in": "r²SCAN", "before_relaxation": {"source": "a calculated one from the Alexandria database", "space_group": "C2/m", "cell": {"a": 17.618, "b": 4.048, "c": 8.075, "beta": 103.16}, "sites": [["Y", "4i", 0.164, 0, 0.5816], ["Y", "4i", 0.1659, 0, 0.0832], ["Y", "4i", 0.5, 0, 0.2562], ["As", "2a", 0, 0, 0], ["As", "4i", 0.332, 0, 0.6675], ["P", "2c", 0, 0, 0.5], ["S", "4i", 0.3323, 0, 0.1646]]}}, "notes_on_the_results": {"notes": ["Through its 3 As, 1 P and 2 S, Y1 shares edges with 12 Y, and corners with 6 Y (Y–P/As/S–Y 178 to 180°). Through its 3 As and 3 S, Y2 shares edges with 12 Y, and corners with 6 Y (Y–As/S–Y 178 to 180°). Through its 3 As, 2 P and 1 S, Y3 shares edges with 12 Y, and corners with 6 Y (Y–P/S/As–Y 178 to 180°).", "No lower state came from starting with parallel spins."]}, "run_times": {"relaxation_and_ground_state": ["The learned potential PET-MAD, first guess at the structure, which DFT may not use (12 atoms): 12 s on 4 vCPUs (AMD EPYC).", "r²SCAN single point, 2 runs (12 atoms): 14 s (135 k-points, light settings) and 17 s (36 k-points, spin-polarised) on 4 vCPUs.", "r²SCAN single point, 3 runs (12 atoms): from 7 s to 10 s (both of those: 135 k-points, spin-polarised, light settings) on 16 vCPUs (AMD EPYC), summing to 27 s.", "r²SCAN relaxation (12 atoms, 162 k-points, 4 steps): 11 s on 16 vCPUs (AMD EPYC).", "r²SCAN single point with band energies (12 atoms, 160 k-points, bands at 225 k-points): 17 s on 16 vCPUs (AMD EPYC).", "Together these used 18 vCPU-minutes."]}}